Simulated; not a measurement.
{"formula": "ScPt2Cu", "space_group": "P4/mmm", "property": "electric field gradients and quadrupole couplings", "method": {"name": "r²SCAN", "program": "dft", "known_error": "These runs use's own PAW data, which differ from the ground state's."}, "notes": ["The gradients are for atoms at rest. Vzz is the tensor's principal value of largest size. A coupling is the size of eQVzz/h, for the isotope's tabulated quadrupole moment Q (Stone, IAEA, INDC(NDS)-0833, 2021).", "Spin–orbit coupling is left out, which can move the gradients at and beside Pt. In our tests it moved some heavy elements' by next to nothing, and Bi's in Bi₂Se₃ by over half.", "We haven't compared a gradient at Pt with measurement, so the known error doesn't cover it."], "caution": "Some of these results are doubtful; see the notes after them.", "structure": {"cell": {"a": 4.022, "c": 3.724}, "sites": [["Sc", "1a", 0, 0, 0], ["Pt", "2e", 0, 0.5, 0.5], ["Cu", "1c", 0.5, 0.5, 0]], "relaxed_in": "r²SCAN", "starting_structure": "a calculated one from the Open Quantum Materials Database"}, "values": {"sites": {"Sc": {"Vzz_1e21_V_per_m2": -1.71, "asymmetry": 0.0, "isotope": "45Sc", "quadrupole_coupling_size_MHz": 9.1, "highest_NQR_line_MHz": 1.95}, "Pt": {"Vzz_1e21_V_per_m2": 20.2, "asymmetry": 0.63, "Vzz_axis": "along c"}, "Cu": {"Vzz_1e21_V_per_m2": -2.68, "asymmetry": 0.0, "isotope": "63Cu", "quadrupole_coupling_size_MHz": 14.2, "highest_NQR_line_MHz": 7.12}}}, "ground_state": {"method": "r²SCAN", "program": "dft", "energy_above_hull_meV_per_atom": 0, "magnetic_order": "none"}, "notes_on_the_results": {"notes": ["By Löwdin's projections in the DFT code, Pt's d orbitals hold 9.08 electrons, and dxy + dx²−y² − (dxz + dyz)/2 − dz² is −0.03, with z along the axis of Vzz. These counts move charge from anions to cations, so they compare only between sites with like neighbours, and to about 0.03 electron. A positive imbalance makes Vzz more positive, but uneven p orbitals, which aren't counted, often outweigh it.", "The gradient at Pt is what is left of large parts that cancel.", "At Sc and Cu, a coarser mesh of k-points may change the gradient by up to a quarter, or by 0.04 × 10²¹ V/m² where it is small."]}, "run_times": {"this_property": ["r²SCAN single point with electric field gradients (4 atoms, 16,464 k-points): 46 s on 4 vCPUs (Intel Xeon).", "r²SCAN single point with electric field gradients on a coarser k-mesh as a check (4 atoms, 6,400 k-points): 57 s on 4 vCPUs (Intel Xeon).", "r²SCAN single point (4 atoms, 3,528 k-points): 24 s on 4 vCPUs (AMD EPYC).", "Together these used 8.5 vCPU-minutes."]}}